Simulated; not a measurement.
{"formula": "Y8NiSe3S4", "space_group": "R-3m", "property": "relaxed structure and formation energy", "method": {"name": "r²SCAN", "program": "dft", "known_error": "On compounds other than oxides and halides in our tests, it missed measured formation enthalpies by 0.06 eV per atom and volumes by 1.6% on average. Its competing phases and elements may have used any of our builds. Put on one zero, their energies agreed within 0.13 meV per atom in nine of ten, but about one magnetic run in fifty ended in another state."}, "notes": ["A learned potential took the relaxation's first steps, and DFT finished it. No distortion of lower symmetry was looked for, except any that an order of spins or orbitals brings, so the crystal may be unstable against one.", "The hull is built from a list of measured and predicted phases of these elements, in the same method. Most of those were relaxed by a learned potential and then loosely by DFT, which in a few left the potential's cell as it was.", "In our tests the cohesive energies of 22 transition metals missed by 0.4 eV per atom on average, and a compound carries its elements' errors in proportion.", "The states at the Fermi level are averaged over about 0.1 eV.", "A label such as Y1 counts that element's sites, in the structure's order.", "Our list of phases has no other structure of this formula, so none was compared."], "structure": {"cell": {"a": 8.005, "c": 19.473}, "sites": [["Y", "6c", 0, 0, 0.2442], ["Y", "18h", 0.1562, 0.8438, 0.0823], ["Ni", "3a", 0, 0, 0], ["Se", "9e", 0.5, 0, 0], ["S", "3b", 0, 0, 0.5], ["S", "9d", 0.5, 0, 0.5]], "relaxed_in": "r²SCAN", "before_relaxation": {"source": "a calculated one from the Alexandria database", "space_group": "R-3m", "cell": {"a": 8.012, "c": 19.537}, "sites": [["Y", "6c", 0, 0, 0.2437], ["Y", "18h", 0.1579, 0.8421, 0.0836], ["Ni", "3a", 0, 0, 0], ["Se", "9e", 0.5, 0, 0], ["S", "3b", 0, 0, 0.5], ["S", "9d", 0.5, 0, 0.5]]}}, "values": {"formation_energy_eV_per_atom": -1.947, "energy_above_hull_meV_per_atom": 23, "cohesive_energy_eV_per_atom": 5.51, "band_gap_eV": 0.0, "states_at_fermi_level_per_eV_per_atom": 0.33, "unenhanced_sommerfeld_coefficient_mJ_per_K2_per_mol_of_atoms": 0.77, "density_g_per_cm3": 5.23, "volume_Å3_per_atom": 22.52, "magnetic_order": "none", "dimensions_of_bonding": 3, "is_polar": false, "nearest_neighbours_Å": {"Y–Ni": 2.69, "Y–S": 2.76, "Y–Se": 2.87}, "neighbours": {"Y1": "3 S at 2.76 Å and 3 Se at 2.89 Å [YS₃Se₃ octahedron]", "Y2": "1 Ni at 2.69 Å, 3 S (2 at 2.78 and 1 at 2.95 Å) and 2 Se at 2.87 Å", "Ni": "6 Y at 2.69 Å [octahedron]", "Se": "6 Y (4 at 2.87 and 2 at 2.89 Å)", "S1": "6 Y at 2.95 Å", "S2": "6 Y (2 at 2.76 and 4 at 2.78 Å)"}, "shortest_distances_of_other_pairs_Å": {"Y–Y": 3.75}, "lowest_mixture_of_other_formulas": [{"formula": "Y6NiSe3S2", "space_group": "C2/m", "share_of_atoms": 0.75, "formation_energy_eV_per_atom": -1.872, "structure_is_from": "Alexandria"}, {"formula": "YS", "space_group": "Fm-3m", "share_of_atoms": 0.25, "formation_energy_eV_per_atom": -2.264, "structure_is_from": "the Materials Project"}], "energy_above_that_mixture_meV_per_atom": 23}, "notes_on_the_results": {"notes": ["Through its 3 Se and 3 S, Y1 shares edges with 12 Y, and corners with 6 Y (Y–S/Se–Y 180°). Through its 2 Se and 3 S, Y2 shares edges with 8 Y, and corners with 9 Y (Y–S/Se–Y 85 to 180°). That count leaves out Ni.", "The formation energy is relative to hcp Y (ferromagnetic in r²SCAN, unlike the real metal; the moments lower that metal by about 40 meV per Y atom), ferromagnetic fcc Ni, trigonal Se and orthorhombic S₈.", "No lower state came from starting with parallel or opposed spins."]}, "run_times": {"relaxation_and_ground_state": ["The learned potential PET-OMat, first guess at the structure, which DFT may not use (16 atoms): 8 s on 4 vCPUs (AMD EPYC).", "r²SCAN single point, 8 runs (16 atoms): from 11 s (98 k-points, light settings) to 46 s (98 k-points, spin-polarised, light settings) on 4 vCPUs (AMD EPYC), summing to 3.9 min.", "r²SCAN single point, 4 runs: from 15 s (16 atoms, 98 k-points, spin-polarised, light settings) to 20 s (16 atoms, 676 k-points) on 16 vCPUs (AMD EPYC), summing to 65 s.", "r²SCAN relaxation (16 atoms, 5×5×5 k-mesh, 6 steps): 12 s on 16 vCPUs (AMD EPYC).", "r²SCAN single point with band energies (16 atoms, 5×5×5 k-mesh, bands at 91 k-points): 12 s on 16 vCPUs (AMD EPYC).", "Together these used 40 vCPU-minutes."]}}